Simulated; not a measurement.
{"formula": "Ca2N", "space_group": "R-3m", "property": "relaxed structure and ground state", "method": {"name": "PBE0", "program": "dft", "in_general": "The crystal is relaxed with density functional theory in a plane-wave PAW code, using PBE0, a hybrid functional with a quarter of exact exchange, with spin. DFT starts from a learned potential's guess (PET-MAD or PET-OMat) where that lies near the starting structure, and from the starting structure too where the guess goes far. A few collinear magnetic orders are tried wherever a moment survives, and the relaxation keeps the starting symmetry unless such an order lowers it. All this is at 0 K, for perfectly ordered crystals, without zero-point energy, spin–orbit coupling, a Hubbard U or long-range dispersion forces. Here r²SCAN relaxes each crystal first and searches its magnetic orders. PBE0 then relaxes it again on a coarser k-mesh, and its energy is corrected to the usual mesh by the change that r²SCAN shows between the two. In HSE06, where we tested it, that leaves an error of about 2 meV per atom in an insulator, and up to 20 in a metal. Where both functionals give a crystal no moments and a gap of over 0.15 eV, and r²SCAN shows that the coarser mesh displaces its structure, that is corrected in the same way."}, "notes": ["PBE0 began from r²SCAN's result, and ran on a coarser k-mesh. Its energy is corrected to the usual mesh by the change that r²SCAN shows between the two, which in a metal leaves it uncertain by 5 to 20 meV per atom."], "values": {"volume_Å3_per_atom": 24.12, "density_g_per_cm3": 2.16, "formation_energy_eV_per_atom": -0.739, "band_gap_eV": 0.0, "magnetic_order": "none"}, "structure": {"cell": {"a": 3.598, "c": 19.362}, "sites": [["Ca", "6c", 0, 0, 0.2693], ["N", "3a", 0, 0, 0]], "relaxed_in": "PBE0", "starting_structure": "a measured one from the Crystallography Open Database", "before_relaxation": {"space_group": "R-3m", "cell": {"a": 3.627, "c": 18.972}, "sites": [["Ca", "6c", 0, 0, 0.2663], ["N", "3a", 0, 0, 0]]}}, "measured": ["Measured at 298 K: a = 3.627 Å and c = 18.972 Å (Baker et al., Acta Crystallographica E, 2001; COD 2200084). The relaxed volume is 0.4% larger. In the measured cell, the relaxed fractional coordinates put every atom within 0.06 Å of its measured place."], "notes_on_the_results": {"notes": ["Relaxed Ca₂N: space group R-3m, 3 atoms in the primitive cell, 24.12 Å³ per atom, 2.16 g/cm³", "Neighbours: Ca has 3 N at 2.42 Å [CaN₃, with angles of 96°]. N has 6 Ca at 2.42 Å [NCa₆ octahedron, angles 84 to 96°]. The shortest Ca–Ca distance is 3.23 Å.", "The strongest bonds, judged by their lengths, form layers, and the shortest contact between those is Ca–Ca at 4.49 Å.", "Formation energy: −0.739 eV per atom, from fcc Ca (space group Fm-3m) and N₂ molecules.", "Magnetism: no moments.", "r²SCAN had relaxed the crystal to 23.97 Å³ per atom.", "Band gap (PBE0): none, so it is a metal."]}, "run_times": {"this_calculation": ["r²SCAN single point, 5 runs (3 atoms): from 4 s (196 k-points, spin-polarised) to 14 s (3,200 k-points) on 4 vCPUs, summing to 37 s.", "r²SCAN relaxation (3 atoms, 578 k-points, spin-polarised, 6 steps): 10 s on 4 vCPUs (AMD EPYC).", "r²SCAN relaxation (3 atoms, 3,200 k-points, 5 steps): 8 s on 16 vCPUs (AMD EPYC).", "PBE0 relaxation (3 atoms, 432 k-points, 6 steps): 1.9 min on 16 vCPUs (AMD EPYC).", "Together these used 35 vCPU-minutes."]}}